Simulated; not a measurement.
{"formula": "Ba2Pd17", "space_group": "R-3m", "property": "relaxed structure and formation energy", "method": {"name": "r²SCAN", "program": "dft", "known_error": "On alloys and other crystals with few anions or none in our tests, it missed measured formation enthalpies by 0.05 eV per atom and volumes by 1.5% on average. Its competing phases and elements may have used any of our builds. Put on one zero, their energies agreed within 0.13 meV per atom in nine of ten, but about one magnetic run in fifty ended in another state."}, "notes": ["A learned potential took the relaxation's first steps, and DFT finished it. No distortion of lower symmetry was looked for, except any that an order of spins or orbitals brings, so the crystal may be unstable against one.", "The hull is built from a list of measured and predicted phases of these elements, in the same method. Most of those were relaxed by a learned potential and then loosely by DFT, which in a few left the potential's cell as it was.", "In our tests the cohesive energies of 22 transition metals missed by 0.4 eV per atom on average, and a compound carries its elements' errors in proportion.", "The states at the Fermi level are averaged over about 0.1 eV.", "A label such as Pd1 counts that element's sites, in the structure's order.", "The formation energy is relative to bcc Ba and fcc Pd (ferromagnetic in r²SCAN, unlike the real metal; the moments lower that metal by about 10 meV per Pd atom).", "Our list of phases has no other structure of this formula, so none was compared."], "structure": {"cell": {"a": 9.274, "c": 13.51}, "sites": [["Ba", "6c", 0, 0, 0.3403], ["Pd", "6c", 0, 0, 0.0989], ["Pd", "9d", 0.5, 0, 0.5], ["Pd", "18f", 0.2924, 0, 0], ["Pd", "18h", 0.1664, 0.8336, 0.1783]], "relaxed_in": "r²SCAN", "before_relaxation": {"source": "a calculated one from the Alexandria database", "space_group": "R-3m", "cell": {"a": 9.375, "c": 13.657}, "sites": [["Ba", "6c", 0, 0, 0.3402], ["Pd", "6c", 0, 0, 0.0987], ["Pd", "9d", 0.5, 0, 0.5], ["Pd", "18f", 0.2925, 0, 0], ["Pd", "18h", 0.1662, 0.8338, 0.1785]]}}, "values": {"formation_energy_eV_per_atom": -0.206, "energy_above_hull_meV_per_atom": 23, "cohesive_energy_eV_per_atom": 4.09, "band_gap_eV": 0.0, "states_at_fermi_level_per_eV_per_atom": 1.21, "unenhanced_sommerfeld_coefficient_mJ_per_K2_per_mol_of_atoms": 2.85, "density_g_per_cm3": 10.32, "volume_Å3_per_atom": 17.65, "magnetic_order": "none", "dimensions_of_bonding": 3, "is_polar": false, "nearest_neighbours_Å": {"Pd–Pd": 2.65, "Ba–Pd": 3.26}, "neighbours": {"Ba": "19 Pd at 3.26 to 3.56 Å", "Pd1": "13 Pd at 2.67 to 3.02 Å and 1 Ba at 3.26 Å", "Pd2": "10 Pd (4 at 2.65, 4 at 2.68 and 2 at 2.83 Å) and 2 Ba at 3.56 Å [icosahedron]", "Pd3": "10 Pd at 2.65 to 3.02 Å and 2 Ba at 3.30 Å [distorted icosahedron]", "Pd4": "9 Pd at 2.68 to 2.88 Å and 3 Ba (1 at 3.35, 1 at 3.45 and 1 at 3.54 Å) [distorted icosahedron]"}, "lowest_mixture_of_other_formulas": [{"formula": "BaPd5", "space_group": "P6/mmm", "share_of_atoms": 0.632, "formation_energy_eV_per_atom": -0.363, "structure_is_from": "the Materials Project"}, {"formula": "Pd", "share_of_atoms": 0.368}], "energy_above_that_mixture_meV_per_atom": 23}, "notes_on_the_results": {"notes": ["The relaxed crystal is itself among the listed phases, one from Alexandria.", "No lower state came from starting with parallel or opposed spins."]}, "run_times": {"relaxation_and_ground_state": ["The learned potential PET-MAD, first guess at the structure, which DFT may not use (19 atoms): 14 s on 4 vCPUs (Intel Xeon).", "r²SCAN single point, 19 runs (19 atoms): from 18 s to 2.0 min (both of those: 108 k-points, spin-polarised, light settings) on 4 vCPUs, summing to 16 min.", "r²SCAN single point, 2 runs (spin-polarised, light settings): 38 s (38 atoms, 4×4×4 k-mesh) and 59 s (19 atoms, 108 k-points) on 16 vCPUs.", "r²SCAN relaxation (19 atoms, 112 k-points, 5 steps): 69 s on 4 vCPUs (Intel Xeon Platinum 8488C).", "r²SCAN single point with band energies (19 atoms, 175 k-points, bands at 92 k-points): 4.2 min on 4 vCPUs (AMD EPYC 7R43).", "Together these used 1.9 vCPU-hours."]}}